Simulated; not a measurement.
{"formula": "Sc6CrBi2", "space_group": "P-62m", "property": "orbital make-up of the electronic states", "method": {"name": "r²SCAN, with Löwdin's projections of the states", "program": "our DFT code", "known_error": "In our tests on 61 crystals, our DFT code and VASP agreed within 0.05 eV on a centre and 1 point on a share nine times in ten, but another choice of orbitals often changes a share by 10 to 60% of itself, and typically moves a centre by 0.1 eV, or by 0.3 for an early metal's d and 0.7 for a metal's p."}, "notes": ["Our DFT code projects the states on free atoms' orbitals, made orthogonal by Löwdin's method, and our own script averages over energy, so counts and shares are approximate.", "A shell's centre is the mean energy of the middle 80% of its filled states, over all its element's atoms, and its marks are the means around their 10% and 90% points. Its count includes its share of the bonds, so a formally empty shell has one too.", "Energies are from the Fermi level, and states are counted down to −17 eV. A shell may have gaps between its marks, so its centre is a mean and needn't be a level. Weight in a distant band can pull a mark far out, and the centre too.", "Densities of states are of both spins, and are converged to about 5%, except beside narrow peaks and in dips. Those at the Fermi level are averaged over about 0.1 eV, so beside a steep edge they take in its tail.", "The rest of the states lies in shells that aren't named, such as most elements' outer s, or in no orbital, as between the atoms. Most metals' empty p shells aren't projected on, so their neighbours' counts and shares take in part of that weight.", "The d shell of Sc is wide enough to take in part of the neighbours' states, so its weight in the filled states and at the Fermi level can be too high.", "These states are calculated without spin–orbit coupling, which would split Bi 6p.", "The remaining notes are on the crystal's structure and ground state.", "r²SCAN can give a metal moments that are too large, or that the real one lacks, and can choose the wrong order."], "values": {"filled_shells": {"Sc 3d": {"electrons_per_atom": 1.8, "centre_eV": -1.3, "lower_mark_eV": -3.5, "upper_mark_eV": -0.3}, "Cr 3d": {"electrons_per_atom": 5.1, "centre_eV": -1.72, "lower_mark_eV": -2.1, "upper_mark_eV": -0.8}, "Bi 6s": {"electrons_per_atom": 1.7, "centre_eV": -11.51, "lower_mark_eV": -11.9, "upper_mark_eV": -9.9}, "Bi 6p": {"electrons_per_atom": 4.1, "centre_eV": -3.11, "lower_mark_eV": -4.5, "upper_mark_eV": -1.4}}, "states_at_the_fermi_level_per_eV_per_atom": 0.22, "mean_states_per_eV_per_atom_in_ranges_from_the_fermi_level": {"−1.5 to 0 eV": 0.83, "−0.3 to 0 eV": 0.52, "0 to 0.3 eV": 0.32, "0 to 1.5 eV": 0.98}, "shares_at_the_fermi_level_percent": {"Sc 3d": 81, "Cr 3d": 4, "Bi 6p": 3, "the rest": 13}, "states_at_the_fermi_level_per_eV_per_atom_of_its_element": {"Sc 3d": 0.27, "Cr 3d": 0.082, "Bi 6s": 0.002, "Bi 6p": 0.026}}, "structure": {"cell": {"a": 7.724, "c": 4.158}, "sites": [["Sc", "3f", 0.3955, 0, 0], ["Sc", "3g", 0.7656, 0, 0.5], ["Cr", "1a", 0, 0, 0], ["Bi", "2d", "1/3", "2/3", 0.5]], "relaxed_in": "r²SCAN", "starting_structure": "a calculated one from the Alexandria database"}, "ground_state": {"method": "r²SCAN", "program": "our DFT code", "energy_above_hull_meV_per_atom": 0, "magnetic_order": "ferrimagnetic"}, "notes_on_the_results": {"notes": ["Within 1.5 eV of the Fermi level the density of states, per eV and atom and averaged over about 0.1 eV, is highest (1.56) at +1.00 eV. Within 1.5 eV of the Fermi level it is lowest (0.22) at the Fermi level."]}, "run_times": {"this_property": ["Our DFT code, r²SCAN single point with density of states (9 atoms, 324 k-points, 1,600-point k-mesh for the density of states, spin-polarised): 56 s on 16 vCPUs (AMD EPYC)."]}}